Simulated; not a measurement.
{"formula": "Cd2PdBr8", "space_group": "C2/m", "property": "spin–orbit splittings at the band edges", "method": {"name": "r²SCAN with spin–orbit coupling", "program": "dft", "known_error": "In our tests on 11 semiconductors with no atom heavier than tellurium, r²SCAN's split-off energies were typically 5% under the measured ones (in Carrier and Wei, arXiv:cond-mat/0403409), while its gaps are usually too narrow, and its spin splittings have had only one test against measurement (Sakano et al., arXiv:1205.3005)."}, "notes": ["The bands, and so the gap, were made self-consistent with spin–orbit coupling, with no atom moved.", "The crystal has an inversion, which with time reversal keeps every level twofold, so no band's spins are split.", "Coordinates of k are in the reciprocal axes of the conventional cell."], "caution": "The crystal's structure or ground state is in some doubt; see the notes after the results.", "structure": {"cell": {"a": 13.833, "b": 7.104, "c": 6.739, "beta": 93.78}, "sites": [["Cd", "4i", 0.1542, 0, 0.4877], ["Pd", "2a", 0, 0, 0], ["Br", "4i", 0.1662, 0, 0.8767], ["Br", "4i", 0.3297, 0, 0.3909], ["Br", "8j", 0.0558, 0.2461, 0.2458]], "relaxed_in": "r²SCAN+rVV10", "starting_structure": "a calculated one from the Alexandria database"}, "values": {"r²SCAN_gap_without_the_coupling_eV": 1.09, "r²SCAN_gap_with_the_coupling_eV": 0.95, "valence_top_at": "Γ", "conduction_bottom_at": "near k = (0.17, 0, 0.46)", "valence_spin_splitting_meV": 0, "valence_spin_splitting_coefficient_α_eV_Å": 0, "conduction_spin_splitting_meV": 0, "conduction_spin_splitting_coefficient_α_eV_Å": 0}, "ground_state": {"method": "r²SCAN+rVV10", "program": "dft", "energy_above_hull_meV_per_atom": 74, "magnetic_order": "none"}, "notes_on_the_results": {"notes": ["Without the coupling, neither edge is a threefold level that lies clear of the other bands, so no split-off energy is given.", "The remaining notes are on the crystal's structure and ground state.", "In our tests on compounds of Rh, Ir, Pd, Pt or Au with oxygen or a halogen, so narrow a gap in r²SCAN+rVV10 was typically 45 to 65% narrower than HSE06's, which may itself be too wide."]}, "run_times": {"this_property": ["r²SCAN single point, 2 runs (11 atoms): 8 s (36 k-points) and 30 s (135 k-points) on 4 vCPUs (Intel Xeon).", "r²SCAN single point with band energies (11 atoms, 36 k-points, bands at 79 k-points): 5 s on 16 vCPUs (AMD EPYC).", "r²SCAN single point with band energies, 2 runs (11 atoms, 36 k-points): 15 s (bands at 10 k-points) and 21 s (bands at 45 k-points) on 4 vCPUs (Intel Xeon).", "r²SCAN+SOC single point with band energies (11 atoms, 36 k-points, with a search for the band edges over many further k-points): 6 s on 16 vCPUs (AMD EPYC).", "Together these used 7.9 vCPU-minutes."]}}